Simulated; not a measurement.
{"formula": "Ca6TaO8", "space_group": "Fm-3m", "property": "relaxed structure and formation energy", "method": {"name": "r²SCAN", "program": "dft", "known_error": "On oxides and halides in our tests, it missed measured formation enthalpies by 0.07 eV per atom and volumes by 1% on average. Its competing phases and elements may have used any of our builds. Put on one zero, their energies agreed within 0.13 meV per atom in nine of ten, but about one magnetic run in fifty ended in another state."}, "notes": ["A learned potential took the relaxation's first steps, and DFT finished it. No distortion of lower symmetry was looked for, except any that an order of spins or orbitals brings, so the crystal may be unstable against one.", "The values with spin–orbit coupling rest on a further run, with no atom moved and the spins started along c. All the others leave it out.", "The hull is built from a list of measured and predicted phases of these elements, in the same method. Most of those were relaxed by a learned potential and then loosely by DFT, which in a few left the potential's cell as it was.", "In our tests the cohesive energies of 22 transition metals missed by 0.4 eV per atom on average, and a compound carries its elements' errors in proportion.", "The states at the Fermi level are averaged over about 0.1 eV.", "A label such as O1 counts that element's sites, in the structure's order.", "The formation energy is relative to fcc Ca, bcc Ta and O₂ molecules.", "Our list of phases has no other structure of this formula, so none was compared.", "Without a U, r²SCAN can turn an insulating oxide or halide with moments into a metal.", "r²SCAN can give a metal moments that are too large, or that the real one lacks, and can choose the wrong order."], "caution": "Some of these results are doubtful; see the notes after them.", "values": {"formation_energy_eV_per_atom": -3.148, "energy_above_hull_meV_per_atom": 77, "cohesive_energy_eV_per_atom": 6.03, "band_gap_eV": 0.0, "states_at_fermi_level_per_eV_per_atom": 0.31, "unenhanced_sommerfeld_coefficient_mJ_per_K2_per_mol_of_atoms": 0.73, "density_g_per_cm3": 4.28, "volume_Å3_per_atom": 14.21, "magnetic_order": "ferromagnetic", "kind_of_order_is_decided_in_this_method": false, "net_moment_μB_per_formula_unit": 0.24, "formation_energy_with_spin_orbit_eV_per_atom": -3.148, "band_gap_with_spin_orbit_eV": 0.0, "dimensions_of_bonding": 3, "is_polar": false, "nearest_neighbours_Å": {"Ta–O": 2.05, "Ca–O": 2.37}, "neighbours": {"Ca": "6 O (2 at 2.37 and 4 at 2.39 Å) [CaO₆ octahedron, angles 75 to 105°]", "Ta": "6 O at 2.05 Å [TaO₆ octahedron]", "O1": "6 Ca at 2.37 Å", "O2": "1 Ta at 2.05 Å and 4 Ca at 2.39 Å"}, "shortest_distances_of_other_pairs_Å": {"Ca–Ca": 3.35, "Ca–Ta": 3.35}, "lowest_mixture_of_other_formulas": [{"formula": "CaO", "space_group": "Fm-3m", "share_of_atoms": 0.587, "formation_energy_eV_per_atom": -3.219, "structure_is_from": "the Materials Project"}, {"formula": "Ca4Ta2O9", "space_group": "P2_1/c", "share_of_atoms": 0.4, "formation_energy_eV_per_atom": -3.342, "structure_is_from": "the Materials Project"}, {"formula": "Ta", "space_group": "P-42_1m", "share_of_atoms": 0.013, "formation_energy_eV_per_atom": -0.01, "lies_below_the_elements_reference": true, "structure_is_from": "the Materials Project"}], "energy_above_that_mixture_meV_per_atom": 77}, "structure": {"cell": {"a": 9.482}, "sites": [["Ca", "24d", 0, 0.25, 0.25], ["Ta", "4a", 0, 0, 0], ["O", "8c", 0.25, 0.25, 0.25], ["O", "24e", 0.2162, 0, 0]], "relaxed_in": "r²SCAN", "before_relaxation": {"source": "a calculated one from the Alexandria database", "space_group": "Fm-3m", "cell": {"a": 9.567}, "sites": [["Ca", "24d", 0, 0.25, 0.25], ["Ta", "4a", 0, 0, 0], ["O", "8c", 0.25, 0.25, 0.25], ["O", "24e", 0.2164, 0, 0]]}}, "notes_on_the_results": {"notes": ["Through its 6 O, Ca shares edges with 8 Ca and 2 Ta, and corners with 6 Ca (Ca–O–Ca 165 to 180°). Through its 6 O, Ta shares edges with 12 Ca.", "The relaxed crystal is itself among the listed phases, one from Alexandria.", "The magnetic order is undecided, since no order with opposed spins was tried.", "Its Fermi level lies about 0.4 eV above a gap of about 4.5 eV, with 1 electron between them for every 15 atoms.", "Its states at the Fermi level have no value with spin–orbit coupling, since the ground state and the further runs with it and without it don't all have the same net moment, which may or may not be the coupling's doing."]}, "run_times": {"relaxation_and_ground_state": ["The learned potential PET-MAD, first guess at the structure, which DFT may not use (15 atoms): 15 s on 4 vCPUs (AMD EPYC).", "r²SCAN single point, 6 runs (15 atoms): from 6 s (5×5×5 k-mesh, light settings) to 21 s (432 k-points, spin-polarised) on 4 vCPUs (AMD EPYC), summing to 67 s.", "r²SCAN relaxation (15 atoms, 6×6×6 k-mesh, 5 steps): 5 s on 16 vCPUs (AMD EPYC).", "r²SCAN single point with band energies (15 atoms, 432 k-points, bands at 45 k-points, spin-polarised): 15 s on 16 vCPUs (AMD EPYC).", "r²SCAN single point with density of states (15 atoms, 5×5×5 k-mesh, 10×10×10 k-mesh for the density of states, spin-polarised): 12 s on 16 vCPUs (AMD EPYC).", "r²SCAN+SOC single point with density of states (15 atoms, 5×5×5 k-mesh, 10×10×10 k-mesh for the density of states): 1.7 min on 16 vCPUs (AMD EPYC).", "Together these used 41 vCPU-minutes."]}}